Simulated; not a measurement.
{"formula": "KGaThBr6", "space_group": "P-31c", "property": "spin–orbit splittings at the band edges", "method": {"name": "r²SCAN with spin–orbit coupling", "program": "dft", "known_error": "In our tests on 11 semiconductors with no atom heavier than tellurium, r²SCAN's split-off energies were typically 5% under the measured ones (in Carrier and Wei, arXiv:cond-mat/0403409), while its gaps are usually too narrow, and its spin splittings have had only one test against measurement (Sakano et al., arXiv:1205.3005)."}, "notes": ["The bands, and so the gap, were made self-consistent with spin–orbit coupling, with no atom moved.", "The crystal has an inversion, which with time reversal keeps every level twofold, so no band's spins are split.", "Coordinates of k are in the reciprocal axes of the conventional cell.", "The remaining notes are on the crystal's structure and ground state.", "The gap of a halide in r²SCAN+rVV10 is typically 25 to 35% too narrow, by our tests.", "With spin–orbit coupling a gap in r²SCAN+rVV10 is usually too narrow, so it needn't be nearer the real one than the gap without."], "structure": {"cell": {"a": 7.727, "c": 13.105}, "sites": [["K", "2b", 0, 0, 0], ["Ga", "2c", "1/3", "2/3", 0.25], ["Th", "2d", "2/3", "1/3", 0.25], ["Br", "12i", 0.0224, 0.3714, 0.6271]], "relaxed_in": "r²SCAN+rVV10", "starting_structure": "a calculated one from the Alexandria database"}, "values": {"r²SCAN_gap_without_the_coupling_eV": 3.49, "r²SCAN_gap_with_the_coupling_eV": 3.38, "valence_top_at": "near k = (0.42, −0.17, 0.08)", "conduction_bottom_at": "H", "valence_spin_splitting_meV": 0, "valence_spin_splitting_coefficient_α_eV_Å": 0, "conduction_spin_splitting_meV": 0, "conduction_spin_splitting_coefficient_α_eV_Å": 0}, "ground_state": {"method": "r²SCAN+rVV10", "program": "dft", "energy_above_hull_meV_per_atom": 74, "magnetic_order": "none"}, "notes_on_the_results": {"notes": ["Without the coupling, neither edge is a threefold level that lies clear of the other bands, so no split-off energy is given."]}, "run_times": {"this_property": ["r²SCAN single point, 2 runs (18 atoms): 10 s (18 k-points) and 14 s (75 k-points) on 4 vCPUs (AMD EPYC).", "r²SCAN single point with band energies, 2 runs (18 atoms, 18 k-points): 15 s (bands at 34 k-points) and 23 s (bands at 26 k-points) on 16 vCPUs.", "r²SCAN+SOC single point with band energies (18 atoms, 18 k-points, with a search for the band edges over many further k-points): 28 s on 16 vCPUs (Intel Xeon).", "Together these used 19 vCPU-minutes."]}}